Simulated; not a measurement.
{"formula": "Ba2Pt", "space_group": "Fm-3m", "property": "relaxed structure and formation energy", "method": {"name": "r²SCAN", "program": "our DFT code", "known_error": "On alloys and other crystals with few anions or none in our tests, it missed measured formation enthalpies by 0.05 eV per atom and volumes by 1.5% on average. Its competing phases and elements may have used any of our builds. Put on one zero, their energies agreed within 0.13 meV per atom in nine of ten, but about one magnetic run in fifty ended in another state."}, "notes": ["A learned potential took the relaxation's first steps, and DFT finished it. No distortion of lower symmetry was looked for, except any that an order of spins or orbitals brings, so the crystal may be unstable against one.", "The values with spin–orbit coupling rest on a further run, with no atom moved. All the others leave it out. In our tests on six compounds, our DFT code and VASP differed by 0.01 eV per atom on average in the coupling's effect on the formation energy.", "The hull is built from a list of measured and predicted phases of these elements, in the same method. Most of those were relaxed by a learned potential and then loosely by DFT, which in a few left the potential's cell as it was.", "In our tests the cohesive energies of 22 transition metals missed by 0.4 eV per atom on average, and a compound carries its elements' errors in proportion.", "The states at the Fermi level are averaged over about 0.1 eV.", "The formation energy is relative to bcc Ba and fcc Pt."], "structure": {"cell": {"a": 7.66}, "sites": [["Ba", "8c", 0.25, 0.25, 0.25], ["Pt", "4a", 0, 0, 0]], "relaxed_in": "r²SCAN", "before_relaxation": {"source": "a calculated one from the Alexandria database", "space_group": "Fm-3m", "cell": {"a": 7.751}, "sites": [["Ba", "8c", 0.25, 0.25, 0.25], ["Pt", "4a", 0, 0, 0]]}}, "values": {"formation_energy_eV_per_atom": -0.687, "energy_above_hull_meV_per_atom": 36, "cohesive_energy_eV_per_atom": 3.94, "band_gap_eV": 0.0, "states_at_fermi_level_per_eV_per_atom": 0.57, "unenhanced_sommerfeld_coefficient_mJ_per_K2_per_mol_of_atoms": 1.34, "density_g_per_cm3": 6.94, "volume_Å3_per_atom": 37.46, "magnetic_order": "none", "formation_energy_with_spin_orbit_eV_per_atom": -0.647, "band_gap_with_spin_orbit_eV": 0.0, "states_at_fermi_level_with_spin_orbit_per_eV_per_atom": 0.6, "dimensions_of_bonding": 3, "is_polar": false, "nearest_neighbours_Å": {"Ba–Pt": 3.32}, "neighbours": {"Ba": "4 Pt at 3.32 Å and 6 Ba at 3.83 Å", "Pt": "8 Ba at 3.32 Å [cube]"}, "lowest_mixture_of_other_formulas": [{"formula": "Ba3Pt2", "space_group": "R-3", "share_of_atoms": 0.556, "formation_energy_eV_per_atom": -0.771, "structure_is_by_analogy": true}, {"formula": "Ba3Pt", "space_group": "R-3", "share_of_atoms": 0.444, "formation_energy_eV_per_atom": -0.579, "structure_is_from": "our own calculations"}], "energy_above_that_mixture_meV_per_atom": -1}, "notes_on_the_results": {"notes": ["The crystal lies 36 meV per atom above another structure of this formula, one from Alexandria in space group R-3m. That structure has a formation energy of −0.723 eV per atom and 46.0 Å³ per atom, and is listed with 3 atoms in its primitive cell. On its own mesh of k-points, that structure's gap is zero in r²SCAN.", "No lower state came from starting with parallel spins. The first, coarse run had moments, which died in the relaxation."]}, "run_times": {"relaxation_and_ground_state": ["The learned potential PET-MAD, first guess at the structure, which DFT may not use (3 atoms): 10 s on 4 vCPUs (AMD EPYC).", "Our DFT code, r²SCAN single point, 4 runs (3 atoms): from 3 s (7×7×7 k-mesh, spin-polarised, light settings) to 9 s (5×5×5 k-mesh, spin-polarised) on 4 vCPUs, summing to 21 s.", "Our DFT code, r²SCAN relaxation, 2 runs (3 atoms, 4 steps): 8 s (12×12×12 k-mesh) and 14 s (7×7×7 k-mesh, spin-polarised) on 4 vCPUs.", "Our DFT code, r²SCAN single point with band energies (3 atoms, 432 k-points, bands at 72 k-points): 11 s on 4 vCPUs (Intel Xeon).", "Our DFT code, r²SCAN single point with density of states (3 atoms, 11×11×11 k-mesh): 7 s on 4 vCPUs (AMD EPYC).", "Our DFT code, r²SCAN+SOC single point with density of states (3 atoms, 11×11×11 k-mesh): 12 s on 16 vCPUs (Intel Xeon).", "Together these used 7.9 vCPU-minutes."]}}